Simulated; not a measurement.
{"formula": "Sr3Pd2", "space_group": "P4/mbm", "property": "optical response and colour of a metal", "method": {"name": "r²SCAN", "program": "dft", "known_error": "In our tests on 21 metals, its reflectance near 633 nm missed the measured one by 4 percentage points in the median, but by 19 to 28 in copper, TiN and AuAl₂, and in an earlier test by 38 in VN."}, "notes": ["The spectrum is that of independent particles, without local fields or spin–orbit coupling. The free electrons' damping isn't calculated, but taken as 0.1 eV. The transitions between bands are smeared by 0.1 eV, and their lifetimes, which would smooth peaks and dips, are left out.", "A reflectance is a flat surface's at normal incidence, and the colour is that of its mirror reflection in daylight. They and ε are means over polarisations. The film is free-standing and has that mean ε, and the sunlight is AM1.5G. The sphere is far smaller than the wavelength, and a value for a range is a mean over photon energy.", "The lowest plasmon is taken as the first energy at which ε₁ rises through zero with an ε₂ under 2, or under 5 if that zero is sharp. The strongest peak of energy loss can lie far higher."], "caution": "The crystal's structure or ground state is in some doubt; see the notes after the results.", "structure": {"cell": {"a": 8.182, "c": 4.497}, "sites": [["Sr", "2a", 0, 0, 0], ["Sr", "4h", 0.1612, 0.6612, 0.5], ["Pd", "4g", 0.3782, 0.8782, 0]], "relaxed_in": "r²SCAN", "starting_structure": "a calculated one from the Alexandria database"}, "values": {"unscreened_plasma_energy_of_free_electrons_eV": 1.76, "least_unscreened_plasma_energy_over_polarisations_eV": 1.64, "polarisation_of_plasmon_and_onset": "along c", "lowest_plasmon_eV": 6.83, "interband_onset_eV": null, "reflectance_percent": {"450 nm": 44, "550 nm": 49, "633 nm": 50, "650 nm": 51}, "permittivity_at_633_nm": {"ε1": -3.1, "ε2": 13}, "interband_ε2": {"0.5 eV": 51, "0.75 eV": 33, "1 eV": 26, "1.25 eV": 30, "1.5 eV": 18, "2 eV": 12, "3 eV": 7.4, "5 eV": 2.7}, "plasmonic_quality_−ε1/ε2_at_633_nm": 0.25, "colour_CIELAB": {"L*": 76, "a*": -2, "b*": 4, "C*": 5}, "sunlight_absorbed_by_an_opaque_piece_percent": 46, "daylight_through_a_10_nm_film_percent": 36, "width_of_hyperbolic_range_eV": 0.0, "absorption_of_a_small_sphere_in_water_um2_per_um3": {"400 to 700 nm": 28, "700 to 1350 nm": 6.9}, "mean_interband_ε2_from_800_to_2500_nm": 31}, "ground_state": {"method": "r²SCAN", "program": "dft", "energy_above_hull_meV_per_atom": 41, "magnetic_order": "none"}, "notes_on_the_results": {"notes": ["The free electrons' plasma energy is 1.76 eV (1.6 across c and 2.0 along c). The plasmon is given for light polarised along c, where the crystal conducts best. That polarisation's ε₁ first rises through zero at 0.19 eV, but with an ε₂ of 113 that is too damped to count as a plasmon. The lowest zero that is sharp, or has little loss, is the plasmon at 6.83 eV. By axis, the lowest plasmons are: 6.49 eV (a zero at 0.19 eV is too damped) across c and 6.83 eV (a zero at 0.19 eV is too damped) along c.", "Up to 8 eV, the mean ε₂ of the transitions between bands has local peaks of 51 at 0.5 eV and 7.1 at 4.0 eV. For light polarised along c, the ε₂ of the transitions between bands is already over 1 at 0.3 eV, the lowest energy that is looked at, so no onset is given. A clear window, in which it stays under 1 just above the plasmon, is looked for only where the plasmon lies under 5 eV.", "At 633 nm, by axis, ε is −4.5 + 15i across c and −0.39 + 8.0i along c. Depending on the polarisation, it reflects 56% across c and 40% along c, a contrast of 16 points.", "Between 0.5 and 5 eV, a small sphere of it in water absorbs with its most prominent peak at 4.90 eV, where its cross-section for each volume is 150 μm² per μm³ and ε is −2.2 + 2.7i. The sphere's plasmon needs ε₁ near −3.5 and a small ε₂.", "From 0.57 eV to 1.23 eV, ε₁ is negative for one polarisation and positive for another, and that is the widest of several such stretches. But to count as hyperbolic it has to be larger in size than ε₂ in both, and no such range is 0.05 eV wide. Within that stretch it comes nearest at 0.96 eV, where ε is 17 + 28i across c and −15 + 22i along c.", "The remaining notes are on the crystal's structure and ground state.", "The crystal lies 41 meV per atom above another structure of this formula, one built by analogy with a form of Sr₃Pt₂, in space group R-3."]}, "run_times": {"this_property": ["r²SCAN single point with independent-particle optics (10 atoms, 192 k-points, 96-point k-mesh for the optics, 199 bands, k·p interpolation between the k-points): 2.0 min on 4 vCPUs (Intel Xeon)."]}}